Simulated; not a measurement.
{"material": "amorphous Fe₈₇B₁₃", "nominal_atomic_percent": {"B": 13.0, "Fe": 87.0}, "how_its_cells_were_made": "The learned potential PET-OMat-S 1.0 cooled 4 melts of about 100 atoms (starting temperature 2300 to 2500 K) at 64 to 69 K/ps, with its pressure corrected to DFT's, to 45% of their starting temperature, and then to 300 K in a few ps. VASP, in r²SCAN at one k-point, with collinear spin from a ferromagnetic start, then relaxed each glass's atoms and volume at 0 K. So fast a quench leaves more disorder than a real glass has, and the composition may really crystallise or unmix.", "cell": "Number 4 of 4. One cell's values scatter about the glass's.", "atoms_in_the_cell": {"B": 12, "Fe": 85}, "structure": {"method": "A learned potential's quench, relaxed in r²SCAN by VASP.", "cubic_cell_side_angstrom": 10.258, "positions_angstrom": {"B": [[4.1, 7.23, 5.57], [9.99, 5.99, 4.47], [6.14, 7.68, 3.39], [10.1, 4.02, 7.0], [4.79, 4.32, 2.79], [2.28, 2.24, 5.48], [0.83, 3.65, 2.4], [6.41, 8.47, 8.79], [7.36, 2.95, 3.63], [0.62, 1.87, 4.79], [6.28, 2.23, 7.54], [6.08, 0.22, 5.03]], "Fe": [[4.33, 9.03, 8.5], [0.39, 5.89, 6.4], [6.32, 6.71, 5.32], [7.75, 10.02, 0.3], [10.0, 1.94, 2.98], [1.28, 5.21, 8.52], [3.93, 2.98, 1.18], [3.73, 0.88, 9.69], [7.72, 0.65, 6.49], [3.14, 6.99, 9.8], [9.68, 0.01, 4.87], [6.69, 4.95, 9.58], [8.22, 9.09, 8.03], [2.68, 6.72, 7.24], [7.48, 6.73, 7.63], [3.43, 9.0, 6.32], [9.05, 0.98, 8.62], [3.99, 4.94, 8.67], [8.95, 2.72, 5.19], [1.92, 8.74, 8.42], [6.13, 10.05, 2.67], [1.76, 0.21, 4.77], [10.07, 7.44, 8.02], [1.09, 10.05, 2.31], [5.27, 2.88, 9.24], [0.15, 3.02, 9.02], [0.12, 9.89, 7.2], [4.29, 5.42, 1.02], [7.66, 1.05, 4.08], [6.26, 8.81, 6.63], [6.45, 3.73, 1.5], [2.16, 4.07, 6.67], [1.71, 2.11, 1.01], [7.81, 1.83, 1.9], [2.49, 9.15, 0.56], [5.76, 1.37, 0.81], [8.78, 4.32, 3.17], [5.09, 0.61, 6.85], [6.38, 0.47, 8.77], [5.08, 6.88, 7.67], [2.12, 6.21, 4.68], [9.04, 5.09, 8.74], [4.24, 2.85, 6.95], [2.76, 8.55, 3.73], [3.65, 0.38, 2.2], [0.32, 5.72, 2.5], [0.75, 4.02, 4.63], [9.68, 7.92, 1.57], [2.63, 4.62, 2.74], [1.81, 4.63, 0.52], [8.95, 7.76, 5.82], [0.5, 2.02, 6.81], [7.51, 8.92, 4.41], [8.24, 7.46, 9.78], [6.32, 4.46, 7.12], [5.4, 2.22, 3.15], [8.23, 6.73, 3.55], [4.33, 5.26, 6.05], [0.25, 8.04, 3.77], [3.76, 3.58, 4.57], [1.19, 8.25, 5.92], [7.18, 8.07, 1.66], [2.65, 0.86, 7.16], [7.77, 2.64, 9.84], [8.38, 5.73, 1.08], [4.53, 7.9, 1.96], [1.29, 0.79, 9.18], [8.44, 5.11, 5.73], [8.26, 3.01, 7.48], [8.84, 9.88, 2.53], [5.74, 7.01, 10.08], [4.04, 0.95, 4.73], [2.22, 7.0, 1.92], [9.61, 3.64, 0.93], [4.33, 6.26, 3.68], [2.63, 2.94, 8.99], [6.29, 5.93, 2.32], [6.33, 4.54, 4.29], [6.23, 2.46, 5.48], [9.79, 1.16, 0.64], [0.57, 6.73, 10.22], [2.2, 2.21, 3.34], [5.28, 9.36, 0.34], [4.92, 8.85, 4.49], [10.09, 9.2, 9.78]]}}, "density": {"method": "The volume that VASP's r²SCAN gave after the learned potential's quench.", "known_error": "Against 31 measured amorphous metals it was 3% high on average, and its root-mean-square error in a change was 9%.", "g_per_cm3": 7.5}}